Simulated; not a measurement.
{"formula": "Sr2FeIr", "space_group": "R3m", "property": "electric field gradients and quadrupole couplings", "method": {"name": "r²SCAN+rVV10", "program": "dft", "known_error": "These runs use the DFT code's usual PAW data, as the ground state did."}, "notes": ["The gradients are for atoms at rest. Vzz is the tensor's principal value of largest size. A coupling is the size of eQVzz/h, for the isotope's tabulated quadrupole moment Q (Stone, IAEA, INDC(NDS)-0833, 2021). A site's number counts its element's sites in the structure's order.", "Spin–orbit coupling is left out, which can move the gradients at and beside Ir. In our tests it moved some heavy elements' by next to nothing, and Bi's in Bi₂Se₃ by over half.", "The gradients are those of the magnetic state, whose order, uneven filling of the orbitals or slight distortion can give a site a gradient or an asymmetry that the structure's symmetry forbids. Where it makes a site's atoms differ, the largest is given. An NQR line leaves out the hyperfine field of that order, which would split it.", "The remaining notes are on the crystal's structure and ground state.", "r²SCAN puts the magnetic metals Cr, Fe and Co too low in energy beside many of their compounds, so one that has been made can seem unstable, most of all where that element is among its competing phases.", "r²SCAN+rVV10 can give a metal moments that are too large, or that the real one lacks, and can choose the wrong order."], "caution": "Some of these results are doubtful; see the notes after them.", "structure": {"cell": {"a": 4.193, "c": 24.615}, "sites": [["Sr", "3a", 0, 0, 0], ["Sr", "3a", 0, 0, 0.1714], ["Fe", "3a", 0, 0, 0.4186], ["Ir", "3a", 0, 0, 0.7528]], "relaxed_in": "r²SCAN+rVV10", "starting_structure": "a calculated one from the Alexandria database"}, "values": {"sites": {"Sr1": {"Vzz_1e21_V_per_m2": -1.21, "asymmetry": 0.23, "isotope": "87Sr", "quadrupole_coupling_size_MHz": 8.9, "highest_NQR_line_MHz": 1.48}, "Sr2": {"Vzz_1e21_V_per_m2": -1.29, "asymmetry": 0.32, "isotope": "87Sr", "quadrupole_coupling_size_MHz": 9.53, "highest_NQR_line_MHz": 1.58}, "Fe": {"Vzz_1e21_V_per_m2": 0.77, "asymmetry": 0.46}, "Ir": {"Vzz_1e21_V_per_m2": -7.26, "asymmetry": 0.72, "Vzz_axis": "at right angles to c", "isotope": "191Ir", "quadrupole_coupling_size_MHz": 143, "highest_NQR_line_MHz": 77.5}}}, "ground_state": {"method": "r²SCAN+rVV10", "program": "dft", "energy_above_hull_meV_per_atom": 67, "magnetic_order": "antiferromagnetic"}, "notes_on_the_results": {"notes": ["By Löwdin's projections in the DFT code, Ir's d orbitals hold 8.23 electrons, and dxy + dx²−y² − (dxz + dyz)/2 − dz² is +0.14, with z along the axis of Vzz. These counts move charge from anions to cations, so they compare only between sites with like neighbours, and to about 0.03 electron. A positive imbalance makes Vzz more positive, but uneven p orbitals, which aren't counted, often outweigh it.", "The gradient at Ir is less sure than the known error says.", "At Sr1, Sr2 and Fe, a coarser mesh of k-points may change the gradient by up to a quarter, or by 0.04 × 10²¹ V/m² where it is small.", "The remaining notes are on the crystal's structure and ground state.", "A non-collinear magnetic order, of which none was calculated, is likely to be lower.", "In its magnetic order, a distortion strains the crystal by up to 2.9% and shifts atoms by up to 0.10 Å, which is averaged out in the structure that is given."]}, "run_times": {"this_property": ["r²SCAN+rVV10 single point with electric field gradients (16 atoms, 400 k-points, spin-polarised): 7.4 min on 16 vCPUs (Intel Xeon).", "r²SCAN+rVV10 single point with electric field gradients on a coarser k-mesh as a check (16 atoms, 192 k-points, spin-polarised): 4.2 min on 16 vCPUs (Intel Xeon).", "r²SCAN+rVV10 single point (16 atoms, 192 k-points, spin-polarised): 3.1 min on 16 vCPUs (Intel Xeon).", "Together these used 3.9 vCPU-hours."]}}